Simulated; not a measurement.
{"formula": "Cu2HfSeS2", "space_group": "C2/m", "property": "Seebeck coefficient against doping and temperature", "of": {"carriers": "electrons"}, "method": {"name": "Boltzmann equation at a constant relaxation time, on r²SCAN's bands with spin–orbit coupling", "program": "The DFT code and BoltzTraP2 26.3.1", "known_error": "In our tests on 18 doped crystals with gaps under 1 eV in r²SCAN, it missed 76 measured coefficients by 24 μV/K in the median, and nine in ten by under 100. Our checks add no k-points between the lines that a note describes, so a value can occasionally be off by several times what they show, above all where many bands cross near an edge, as in a supercell."}, "notes": ["Each mass is that of one parabolic band with as many electrons and the same conductivity or Seebeck coefficient. Those are of the electrons alone, and count the undoped crystal's own among them.", "While one sign of carrier conducts, the coefficient depends on how the relaxation time changes with energy, and not on its length. The second set of values has scattering in proportion to the density of states, which in doped crystals missed measurements by more, nearly always falling short, and sometimes had the wrong sign.", "Doping only moves the Fermi level in the static crystal's bands, which is crude at 10²¹ per cm³. Phonon drag and polarons are left out, and whether the crystal can be so doped or so heated isn't calculated.", "The remaining notes are on the crystal's structure and ground state.", "r²SCAN puts Cu's and Ag's filled d levels too high, so such a compound's gap is typically 0.6 to 1.1 eV too narrow, and can close."], "caution": "Some of these results are doubtful; see the notes after them.", "structure": {"cell": {"a": 18.718, "b": 3.78, "c": 6.798, "beta": 97.67}, "sites": [["Cu", "4i", 0.0428, 0, 0.1708], ["Cu", "4i", 0.294, 0, 0.5576], ["Hf", "4i", 0.3556, 0, 0.9584], ["Se", "4i", 0.2466, 0, 0.215], ["S", "4i", 0.0828, 0, 0.8499], ["S", "4i", 0.4147, 0, 0.6624]], "relaxed_in": "r²SCAN", "starting_structure": "a calculated one from the Open Quantum Materials Database"}, "values": {"net_doping_per_cm3": [1e+18, 1e+19, 1e+20, 1e+21], "seebeck_coefficient_microvolt_per_K": {"300 K": [-504, -309, -140, -21], "600 K": [-603, -406, -216, -46], "900 K": [-441, -446, -254, -72]}, "seebeck_coefficient_with_scattering_by_density_of_states_microvolt_per_K": {"300 K": [-450, -255, -87, -27], "600 K": [-542, -346, -162, -44], "900 K": [-466, -399, -211, -54]}, "seebeck_coefficient_by_axis_microvolt_per_K": {"best conducting": {"300 K": [-508, -313, -146, -28], "600 K": [-613, -416, -226, -52], "900 K": [-477, -457, -264, -75]}, "second": {"300 K": [-501, -305, -132, 15], "600 K": [-584, -386, -194, -9], "900 K": [-413, -419, -226, -46]}, "third": {"300 K": [-487, -291, -111, -1], "600 K": [-563, -366, -175, -22], "900 K": [-198, -406, -222, -92]}}, "conductivity_over_relaxation_time_1e18_per_ohm_m_s": {"300 K": [0.035, 0.35, 3.5, 28], "600 K": [0.034, 0.34, 3.4, 26], "900 K": [0.049, 0.32, 3.1, 24]}, "conductivity_over_relaxation_time_by_axis_1e18_per_ohm_m_s": {"best conducting": {"300 K": [0.07, 0.7, 7.1, 69], "600 K": [0.072, 0.72, 7.3, 65], "900 K": [0.11, 0.71, 7.0, 60]}, "second": {"300 K": [0.025, 0.25, 2.4, 11], "600 K": [0.022, 0.22, 2.1, 10], "900 K": [0.028, 0.18, 1.7, 9.4]}, "third": {"300 K": [0.011, 0.11, 0.98, 3.4], "600 K": [0.0085, 0.084, 0.75, 3.2], "900 K": [0.012, 0.066, 0.6, 3.3]}}, "undoped_seebeck_coefficient_microvolt_per_K": {"600 K": -164, "900 K": -166}, "undoped_seebeck_coefficient_with_scattering_by_density_of_states_microvolt_per_K": {"600 K": -209, "900 K": -298}, "undoped_seebeck_coefficient_by_axis_microvolt_per_K": {"best conducting": {"600 K": -220, "900 K": -231}, "second": {"600 K": -156, "900 K": -98}, "third": {"600 K": 146, "900 K": 130}}, "undoped_conductivity_over_relaxation_time_1e18_per_ohm_m_s": {"600 K": 0.00092, "900 K": 0.034}, "undoped_conductivity_over_relaxation_time_by_axis_1e18_per_ohm_m_s": {"best conducting": {"600 K": 0.0019, "900 K": 0.071}, "second": {"600 K": 0.00057, "900 K": 0.02}, "third": {"600 K": 0.00033, "900 K": 0.011}}, "undoped_carriers_of_each_sign_per_cm3": {"600 K": 1.6e+16, "900 K": 6.9e+17}, "fermi_level_above_the_conduction_band_bottom_eV": {"300 K": [-0.08, -0.02, 0.06, 0.28], "600 K": [-0.23, -0.11, 0.03, 0.28], "900 K": [-0.37, -0.22, -0.02, 0.27]}, "conductivity_mass_in_electron_masses": {"300 K": [0.8, 0.8, 0.8, 1.0], "600 K": [0.82, 0.83, 0.84, 1.1], "900 K": [0.89, 0.89, 0.91, 1.2]}, "seebeck_mass_in_electron_masses": {"300 K": [1.1, 1.1, 1.2, 0.71], "600 K": [1.2, 1.2, 1.2, 0.77], "900 K": [1.1, 1.1, 1.1, 0.83]}, "highest_power_factor_over_relaxation_time_1e10_W_per_m_K2_s": {"300 K": 7.7, "600 K": 18, "900 K": 24}, "doping_at_that_power_factor_per_cm3": {"300 K": 2e+20, "600 K": 2e+20, "900 K": 3e+20}, "seebeck_coefficient_at_that_power_factor_microvolt_per_K": {"300 K": -96, "600 K": -154, "900 K": -173}, "with_a_coefficient_of_at_least_100_microvolt_per_K": {"highest_power_factor_over_relaxation_time_1e10_W_per_m_K2_s": {"300 K": 7.7}, "doping_at_that_power_factor_per_cm3": {"300 K": 2e+20}, "seebeck_coefficient_at_that_power_factor_microvolt_per_K": {"300 K": -101}}, "gap_of_these_bands_eV": 0.9}, "ground_state": {"method": "r²SCAN", "program": "dft", "energy_above_hull_meV_per_atom": 18, "magnetic_order": "none"}, "notes_on_the_results": {"notes": ["The undoped crystal's own electrons and holes change the coefficient by 10 μV/K or more up to 10¹⁸ per cm³ at 900 K, and the second set's often at heavier doping and lower temperature too. Those values hang on the gap, and on giving electrons and holes the same relaxation time. r²SCAN usually makes a gap too narrow.", "The bands have a gap of 0.90 eV, against a gap of 0.92 eV without spin–orbit coupling.", "Within 0.3 eV of their bottom, the conduction bands have minima at the zone-boundary point k = (0, 0, 0.5) (one valley) and at the zone-boundary point k = (1, 0, 0) (one valley, 0.12 eV higher). Here k is in the reciprocal axes of the conventional cell. Valleys with a barrier of under 15 meV between them count as one. Where two bands cross, the interpolation can make the crossing look like a valley.", "The sums count the calculated bands' states within 1.2 eV of the band edges, with BoltzTraP2's limit on the Fermi function's argument (fd._FD_XMAX) set to 60. For the second set, our script finds the mean squared velocity at each energy in bins of 0.005 meV, on up to eight randomly shifted k-meshes.", "BoltzTraP2 interpolated the bands from 999 k-points that symmetry leaves distinct, and misses further points near the edges by about 2 meV. The crystal's lattice planes lie up to 9.3 Å apart, so each k-point near a band edge was put on a line of 16 across the zone, at right angles to those planes. As a check, the sums were repeated with lines of half as many, and with a Fourier series that is smoother from one line to the next, each time with other random shifts. That changes the given tables of Seebeck coefficients and conductivities by 3% or less, with a coefficient's size taken as at least 86 μV/K and at most 500.", "The undoped values hang on the gap, and the coefficient above all on the assumption that electrons and holes have the same relaxation time. At 600 K they hold only for a perfect crystal, since a real one's defects can outnumber so few carriers. At 300 K so few carriers cross the gap that they aren't given.", "The values without an axis are for grains of all orientations side by side. In so low a symmetry the axes are the conductivity's principal ones, which are found anew at each doping and temperature. It can conduct under 5% as well along the third as it does at best, so the coefficient there is of little use, and a few carriers of the other sign can set it.", "The highest power factor is sought among the dopings of 10¹⁷ to 10²¹ per cm³ that give the coefficient the carriers' own sign, and leave the Fermi level within 0.5 eV of the gap. At 300 K its coefficient is under 100 μV/K in size, so the carriers' own conduction of heat would leave a poor thermoelectric."]}, "run_times": {"this_property": ["r²SCAN+SOC single point with band energies, 3 runs (12 atoms, 100 k-points): from 23 s (bands at 51 k-points) to 1.9 min (bands at 91 k-points) on 16 vCPUs (Intel Xeon), summing to 3.6 min.", "r²SCAN+SOC single point with band energies, 4 runs (12 atoms, 100 k-points): from 2.1 min to 4.5 min (both of those: bands at 185 k-points) on 16 vCPUs (Intel Xeon), summing to 12 min.", "BoltzTraP2, band interpolation and Boltzmann transport, 3 runs (12 atoms, 10 bands): from 21 s (507 irreducible k-points) to 26 s (999 irreducible k-points) on 4 vCPUs (AMD EPYC), summing to 72 s.", "BoltzTraP2, band interpolation and search for valleys (12 atoms, 10 bands, 264 irreducible k-points): 3 s on 4 vCPUs (Intel Xeon).", "Together these used 4.3 vCPU-hours."]}}